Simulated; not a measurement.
{"formula": "BiNiO3", "space_group": "R3", "property": "magnetic ordering temperature, exchange couplings and magnons", "method": {"name": "r²SCAN linear response, with a classical Monte Carlo", "program": "The DFT code and UppASD 6.0.2", "known_error": "On insulators it came within a fifth of the measured ordering temperature for 10 of 16 in our first test, but within a quarter for only 3 of 11 in a second, where it gave 0.5 to 5 times the measured one."}, "notes": ["The spins are turned slightly, with all the electrons free to relax, and the energy is mapped on E = −Σ J e·e over pairs of unit vectors, so a positive J favours parallel spins.", "The response is on a k-mesh of 216 points, with 112 empty bands and a smearing of 0.05 eV.", "The response leaves out the U with which the crystal was relaxed.", "The Curie–Weiss temperature is much rougher than an ordering temperature, and can have the wrong sign where couplings compete.", "A coupling's neighbours are the number of such pairs that an atom of its first site has, on average.", "With the same couplings, quantum spins S would have mean-field and Curie–Weiss temperatures (S + 1)/S times as large as these classical ones.", "For Cr, Mn, Fe and Ni, r²SCAN's couplings are about 1.1 to 1.7 times too strong (judging by Alaei et al., arXiv:2504.15764). Classical spins order too low, which partly hides that in the temperature.", "An element's sites are numbered as they come in the structure.", "The values leave out spin–orbit coupling.", "The remaining notes are on the crystal's structure and ground state.", "In our tests on oxides of divalent Mn or Ni, the gap in r²SCAN with a U was mostly too narrow, by up to 1.8 eV.", "r²SCAN+U can choose the wrong magnetic order, or give one to a crystal that really has none."], "structure": {"cell": {"a": 5.439, "c": 14.417}, "sites": [["Bi", "3a", 0, 0, 0], ["Bi", "3a", 0, 0, 0.4866], ["Ni", "3a", 0, 0, 0.205], ["Ni", "3a", 0, 0, 0.7015], ["O", "9b", 0.0343, 0.6861, 0.2758], ["O", "9b", 0.0787, 0.356, 0.7708]], "relaxed_in": "r²SCAN+U (U = 2.4 eV on Ni)", "starting_structure": "a calculated one from the Alexandria database"}, "values": {"curie_temperature_K": 227, "mean_field_temperature_K": 318, "curie_weiss_temperature_K": -322, "model_keeps_the_order": true, "magnon_bandwidth_meV": 92, "mean_spins_with_what_they_induce_μB": {"Ni1": 1.87, "Ni2": 1.87}, "chief_couplings": [{"pair": "Ni1–Ni2", "distance_Å": 3.92, "neighbours": 3, "spins": "opposed", "J_meV": -10.4}, {"pair": "Ni1–Ni2", "distance_Å": 3.99, "neighbours": 3, "spins": "opposed", "J_meV": -17.0}, {"pair": "Ni2–Ni2", "distance_Å": 5.44, "neighbours": 6, "spins": "parallel", "J_meV": -0.42}, {"pair": "Ni1–Ni1", "distance_Å": 5.74, "neighbours": 6, "spins": "parallel", "J_meV": -0.37}]}, "measured": ["Measured on BiNiO3 (perovskite, P-1): Curie temperature 290 K.", "Measured on BiNiO3 (perovskite, P-1): Curie-Weiss temperature -262 K."], "ground_state": {"method": "r²SCAN+U", "program": "dft", "energy_above_hull_meV_per_atom": 37, "magnetic_order": "ferrimagnetic"}, "notes_on_the_results": {"notes": ["In this calculation it is an insulator.", "All of one atom's couplings add up to: Ni1 +83.5, Ni2 +80.7 meV. In such a sum each counts as positive where it favours this order. The model fades them out between 7 and 14 Å, and each sum is of the faded ones, though the chief couplings are given whole. In the model, parallel spins lie 83 meV per spin above this order, with the structure held.", "In the model this order is stable against every small turn, so no spiral, canting or other order lies lower.", "The magnons are from linear spin-wave theory without anisotropy, and long waves travel at 31 km/s.", "The remaining notes are on the crystal's structure and ground state.", "Its opposed Ni moments are equal, as in an antiferromagnet, and it counts as ferrimagnetic only because no symmetry relates their sites."]}, "run_times": {"this_property": ["r²SCAN single point (10 atoms, 5×5×5 k-mesh, spin-polarised, light settings): 14 s on 4 vCPUs (AMD EPYC).", "r²SCAN single point with exchange couplings (10 atoms, 6×6×6 k-mesh, spin-polarised): 1.9 min on 16 vCPUs (AMD EPYC).", "UppASD, classical Heisenberg Monte Carlo temperature scan with the model's ground state and spin waves (2 spins and 188 couplings per cell, supercells of some thousands of spins): 15 s on 16 vCPUs (Intel Xeon).", "Together these used 35 vCPU-minutes."]}}